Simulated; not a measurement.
{"formula": "ZrFe2", "space_group": "Fd-3m", "property": "relaxed structure and ground state", "method": {"name": "vdW-DF3-opt2", "program": "VASP 6.6.1", "in_general": "The crystal is relaxed with density functional theory in VASP, a plane-wave PAW code, using vdW-DF3-opt2, a nonlocal van der Waals functional, with spin. DFT starts from a learned potential's guess (PET-MAD or PET-OMat) where that lies near the starting structure, and from the starting structure too where the guess goes far. A few collinear magnetic orders are tried wherever a moment survives, and the relaxation keeps the starting symmetry unless such an order lowers it. All this is at 0 K, for perfectly ordered crystals, without zero-point energy, spin–orbit coupling or a Hubbard U. VASP gives the energies, forces and stresses, and our own optimiser moves the atoms and the cell, with the stress corrected for the finite cutoff.", "caveats": ["This functional's exchange is a GGA's, which makes a magnetic insulator's gap far too narrow, or closes it. In our test rev-vdW-DF2 gave NiCl₂ 1.0 eV, where HSE06 gave 4.2."]}, "notes": ["This functional's exchange is a GGA's, which makes a magnetic insulator's gap far too narrow, or closes it. In our test rev-vdW-DF2 gave NiCl₂ 1.0 eV, where HSE06 gave 4.2."], "values": {"volume_Å3_per_atom": 14.07, "density_g_per_cm3": 7.98, "formation_energy_eV_per_atom": -0.313, "band_gap_eV": 0.0, "magnetic_order": "ferromagnetic", "net_spin_moment_μB_per_formula_unit": 2.98, "largest_atomic_spin_moment_μB": 1.79}, "structure": {"origin_choice": 2, "cell": {"a": 6.964}, "sites": [["Zr", "8a", 0.125, 0.125, 0.125], ["Fe", "16d", 0.5, 0.5, 0.5]], "relaxed_in": "vdW-DF3-opt2", "starting_structure": "a measured one from the Crystallography Open Database", "before_relaxation": {"space_group": "Fd-3m", "origin_choice": 2, "cell": {"a": 7.087}, "sites": [["Zr", "8a", 0.125, 0.125, 0.125], ["Fe", "16d", 0.5, 0.5, 0.5]]}}, "measured": ["Measured at an unlisted temperature: a = 7.087 Å (Brückner et al., Physica Status Solidi 23, 475, 1967; COD 1523305). The relaxed volume is 5.1% smaller."], "notes_on_the_results": {"notes": ["Relaxed ZrFe₂: space group Fd-3m, 6 atoms in the primitive cell, 14.07 Å³ per atom, 7.98 g/cm³", "Neighbours: Zr has 12 Fe at 2.89 Å and 4 Zr at 3.02 Å. Fe has 6 Fe at 2.46 Å and 6 Zr at 2.89 Å [icosahedron].", "Formation energy: −0.313 eV per atom, from hcp Zr (space group P6_3/mmc) and ferromagnetic bcc Fe (space group Im-3m).", "Magnetism: ferromagnetic, with a net moment of 2.98 μB per formula unit (μ₀M = 0.823 T). The moments within atomic spheres, whose radii are about 0.4 of each atom's shortest bond and so grow with it, are Zr −0.35, Fe 1.79 μB. The opposed moments on Zr are too small to count in the order's name, and over 0.5 μB they would make it ferrimagnetic.", "This is the lowest state found from 12 collinear starts. On the structure relaxed from parallel spins, rougher runs with fewer k-points give the states these energies in meV per Fe, by the share of Fe–Fe pairs that are opposed: parallel, 0; 1/4 at 2.46 Å and half at 4.26 Å (0.9 to 1.5 μB on Fe), +57; 1/3 at 2.46 Å and 2/3 at 4.26 Å (1.3 μB on Fe), +99; 2/3 at 2.46 Å and 2/3 at 4.26 Å (0.9 μB on Fe), +119. With each relaxed and with the full k-points, the best other state lies 48 meV per Fe higher. The list leaves out further states, from +143 up.", "Band gap (vdW-DF3-opt2): none, so it is a metal. The density of states at the Fermi level, averaged over about 0.1 eV, is 0.76 per eV per atom. Its spin polarisation is 16%, in favour of the minority spin."]}, "run_times": {"this_calculation": ["VASP, vdW-DF3-opt2 single point, 17 runs: from 44 s (6 atoms, 4×4×4 k-mesh, spin-polarised, light settings) to 15 min (12 atoms, 256 k-points, spin-polarised) on 16 vCPUs, summing to 50 min.", "The learned potential PET-OMat, finite-difference Hessian to precondition DFT's relaxation, 3 runs: from 7 s (6 atoms) to 12 s (12 atoms) on 4 vCPUs (Intel Xeon), summing to 27 s.", "VASP, vdW-DF3-opt2 relaxation, 3 runs (spin-polarised): from 2.5 min (6 atoms, 6×6×6 k-mesh, 3 steps) to 40 min (12 atoms, 256 k-points, 3 steps) on 16 vCPUs (Intel Xeon), summing to 62 min.", "VASP, vdW-DF3-opt2 single point with band energies (6 atoms, 8×8×8 k-mesh, bands at 68 k-points, spin-polarised): 4.6 min on 16 vCPUs (Intel Xeon).", "Together these used 31 vCPU-hours."]}}